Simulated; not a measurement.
{"formula": "CrPSe3S", "space_group": "C2/m", "property": "band gap", "method": {"name": "HSE06, without phonons or spin–orbit coupling", "program": "dft", "known_error": "In our tests on 44 magnetic insulators of 3d metals, HSE06 missed the measured gap, mostly an edge of absorption, by 0.7 eV on average, and was usually too wide."}, "notes": ["Whether the gap is direct is judged in the zone of the magnetic cell, which is twice as large as the crystal's primitive cell and folds its bands.", "HSE06 can open a false gap in a magnetic chalcogenide, pnictide or intermetallic compound of V, Cr, Fe, Co or Ni that is really a metal, or make a real gap far too wide: in one of our tests three times the measured one.", "The remaining notes are on the crystal's structure and ground state.", "r²SCAN+rVV10 can choose the wrong magnetic order, or give one to a crystal that really has none."], "structure": {"cell": {"a": 11.434, "b": 7.463, "c": 6.455, "beta": 90.91}, "sites": [["Cr", "4g", 0, 0.2415, 0], ["P", "4i", 0.2004, 0, 0.8383], ["Se", "4i", 0.3976, 0, 0.8061], ["Se", "8j", 0.1334, 0.2438, 0.6947], ["S", "4i", 0.1249, 0, 0.1314]], "relaxed_in": "r²SCAN+rVV10", "starting_structure": "a calculated one from the Open Quantum Materials Database"}, "values": {"band_gap_eV": 1.29, "gap_type": "direct", "least_direct_gap_eV": 1.29}, "ground_state": {"method": "r²SCAN+rVV10", "program": "dft", "energy_above_hull_meV_per_atom": 12, "band_gap_eV": 0.64, "magnetic_order": "antiferromagnetic"}, "run_times": {"this_property": ["HSE06 single point with band energies (24 atoms, 18 k-points, bands at 4 k-points, spin-polarised): 56 s on 32 vCPUs (AMD EPYC)."]}}